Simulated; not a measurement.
{"formula": "Zr10Al6O", "space_group": "P-31m", "property": "magnetic moments under pressure", "method": {"name": "r²SCAN, from cells of slightly less and more volume with the shape and atoms relaxed, at 0 K", "program": "dft", "known_error": "In our tests of r²SCAN on three strongly magnetic metals, the net moment's fall with pressure was within 12% of the measured one in two of them, but three times too small in YFe₂, and in 29 crystals whose d ln m/d ln V was 1 or more, another meta-GGA found no magnetic order in half, and typically differed by a factor of two in the rest."}, "caution": "The crystal's structure or ground state is in some doubt; see the notes after the results.", "structure": {"cell": {"a": 8.261, "c": 5.577}, "sites": [["Zr", "2c", "1/3", "2/3", 0], ["Zr", "2d", "1/3", "2/3", 0.5], ["Zr", "6k", 0.2329, 0, 0.2461], ["Al", "6k", 0.3987, 0, 0.746], ["O", "1a", 0, 0, 0]], "relaxed_in": "r²SCAN", "starting_structure": "a calculated one from the Materials Project"}, "values": {"log_moment_slope_with_log_volume": 8.47, "hydrostatic_bulk_modulus_GPa": 103}, "ground_state": {"method": "r²SCAN", "program": "dft", "energy_above_hull_meV_per_atom": 42, "magnetic_order": "antiferromagnetic"}, "notes_on_the_results": {"notes": ["With 2% less and more volume (steps of 0.02 in ln V), and the shape and atoms relaxed, in the same magnetic order, the pressure changes by +2.13 and −1.98 GPa, which is a bulk modulus of 103 GPa. Each 1% of volume changes a by 0.17% and c by 0.66%.", "The integral of the spin density's size, which is 0.08 μB per atom, changes by −20.46% when squeezed and by +13.44% when stretched, so d ln m/d ln V is 8.47.", "The remaining notes are on the crystal's structure and ground state.", "Another structure of this formula, one from the Materials Project in space group P-3m1, lies 12 meV per atom below the crystal.", "DFT often gives a metal weak moments that the real one lacks, so this one's may not be real."]}, "run_times": {"this_property": ["r²SCAN relaxation in a fixed cell, 7 runs (34 atoms, 180 k-points, spin-polarised): from 1.8 min (2 steps) to 3.0 min (4 steps) on 16 vCPUs (AMD EPYC), summing to 16 min."]}}